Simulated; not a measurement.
{"film": "hydrogenated amorphous carbon (a-C:H) with 36% H", "guest": "Mn", "charge": "0", "method": "Plane-wave PAW DFT in our DFT code, at Γ, in fixed periodic cells with one added atom of the guest. Many starts were proposed by a learned potential, and r²SCAN found every structure here, with a cutoff of 330 eV, coarse grids and a held total spin. Energies are single points at those structures, with a free spin and the program's search for lower electronic states, in r²SCAN, r²SCAN+rVV10 and PBEsol at 570 eV, and in HSE06 and DD-PBE0 at 510 eV. (The cutoffs are smooth, and the program's warnings quote their upper ends, 10% higher.) Another method may prefer another site, spin or path than r²SCAN's. DD-PBE0 is PBE0 with 1/ε∞ of exact exchange, here 0.27. A full shell with a wide gap was tested for a magnetic state only in r²SCAN. There is no spin–orbit coupling, and no thermal or zero-point term. A cell's highest filled and lowest empty Kohn–Sham levels are given where they lie at the guest, shifted for its images, which can put them outside the gap.", "cells": "The film is modelled by 5 periodic cells, with no surface, which were chosen from 12 for a low energy and a wide gap. Each was built from chosen groups, with no dangling bond, by Wooten, Winer and Weaire's bond switching on our own rough springs, at a chosen 1.75 g/cm³, so its chemistry is assumed, and a deposited film has more defects. The learned potential PET-MAD-S 1.6 then relaxed each, with or without a brief anneal, and kept whichever of 20 or more local disturbances lowered it, and r²SCAN+rVV10 relaxed it to zero stress. This record uses 2 of them.", "check_against_measurements": "This film and charge haven't been checked. In the method's main check, which it missed, singly charged ions' barriers in SiO₂ and As₂Se₃ were about a quarter too low. Six looser comparisons were from 56% too low to 31% too high, and four disputed or doubtful measurements were missed by factors of 2 to 9.", "known_errors": "Cells' barriers scatter by a median 21% of their mean. A missed chain leaves a barrier too high, and a missed site too low. Searched twice as hard from another seed, 11 barriers under 2.8 eV moved by a mean of 7% (37% at worst). Higher ones are usually too high: 11 moved by a mean of 12% (39% at worst), mostly downwards. The RPA, at r²SCAN's structures, differed from 113 full shells' barriers by a mean of 4%, and VASP's r²SCAN from 14 barriers by 1%. In cells four times as large, 9 barriers at charge +1 moved by a mean of 1.4%, and 3 other saddles weren't found again. Real films have rarer and deeper traps, and other defects, than a few small cells do.", "film_alone": {"atoms_in_a_cell": {"C": 96, "H": 54}, "density_g_per_cm3": 1.75, "r²SCAN_permittivity_at_Γ_as_a_median_of_three_cells": {"static": 3.82, "optical": 3.73}, "gap_at_Γ_eV": {"r²SCAN": 2.42, "r²SCAN+rVV10": 2.41, "PBEsol": 2.22, "HSE06": 3.15, "DD-PBE0": 4.03}}, "definitions": "A cell's barrier is the highest top on the lowest chain of hops found that takes the guest from its lowest site to a site at least 10 Å away, and counts from the lowest site. The search, in r²SCAN, pulled the guest from the low sites in many directions, ran elastic bands between some of them, converged the saddles that mattered, and relaxed to both sides of each. The other methods were run only at the first site and r²SCAN's one or two highest tops, so they can miss their own highest. It's that atom's own barrier, with no field and no other defect. The charge is the whole cell's, and the barrier has no correction for its images. The film's strain energy is that of its atoms as they stand, with the guest taken away, over the untouched film. Its lasting change compares the last site with the first, each emptied and relaxed. Two of the film's atoms count as bonded up to 0.33 Å over their covalent radii's sum, unless both are Si, Ge, B or P and they share two or more N, O or C neighbours. A bond is listed as broken or made only if their distance also changes by over 0.5 Å, and a metal's contacts with metals, Si or Ge aren't listed.", "this_charge's_mean_energy_over_the_stablest_at_mid-gap_eV": {"r²SCAN": 0.0, "HSE06": 0.0}, "methods_spread_percent_of_r²SCAN's": 10, "methods_agree_on_the_cells'_order": true, "by_cell": {"cell 2": {"search": "8 paths that a learned potential proposed, 1152 pulls (213 of them drawing together atoms of the film that had lost a bond) and 18 bands met 301 sites and 92 converged saddles, in 44,282 force calls, of which the last 14,692 gained little or nothing.", "r²SCAN": {"lowest_site": {"film's_bonds_changed": {"broken": {"C–C": 1, "C–H": 1}, "made": {"C–H": 1}}, "neighbours_Å": "C 2.05, C 2.10, C 2.10, C 2.12, C 2.12, C 2.15, C 2.20, C 2.21, C 2.26", "guest's_Bader_charge_e": 1.12, "cell's_moment_μB": 3.0, "guest's_Hirshfeld_moment_μB": 2.74, "lowest_empty_level": {"over_the_film's_valence_edge_eV": 1.77, "share_on_the_guest": 0.39}, "film's_strain_energy_eV": 0.9}, "highest_top": {"distance_from_the_lowest_site_Å": 9.6, "film's_bonds_changed_since_then": {"broken": {"C–H": 3}, "made": {"C–H": 2, "C–C": 2}}, "neighbours_Å": "H 1.62, H 1.84, H 1.97, C 2.02, H 2.15, C 2.25, C 2.45", "guest's_Bader_charge_e": 1.19, "cell's_moment_μB": 5.0, "guest's_Hirshfeld_moment_μB": 3.7, "film's_strain_energy_eV": 4.01}, "hops": [{"top_eV": 2.36, "neighbours_at_the_top_Å": "C 2.06, C 2.08, C 2.08, C 2.12, C 2.15, C 2.18, C 2.22, C 2.23, C 2.29", "next_site_eV": 0.59, "guest_moves_Å": 0.2, "film's_largest_move_Å": 2.1}, {"top_eV": 2.43, "next_site_eV": 0.07, "neighbours_there_Å": "C 1.97, C 2.05, C 2.06, C 2.11, H 2.22, H 2.25, C 2.27", "guest_moves_Å": 6.7, "film's_largest_move_Å": 1.0, "lesser_sites_passed": 6}, {"top_eV": 1.6, "next_site_eV": 0.22, "guest_moves_Å": 0.3, "film's_largest_move_Å": 1.3, "lesser_sites_passed": 2}, {"neighbours_at_the_top_Å": "H 1.62, H 1.84, H 1.97, C 2.02, H 2.15, C 2.25, C 2.45", "next_site_eV": 1.43, "neighbours_there_Å": "H 1.68, C 2.08, C 2.17, H 2.25", "guest_moves_Å": 3.6, "film's_largest_move_Å": 2.2, "lesser_sites_passed": 5}, {"top_eV": 2.58, "neighbours_at_the_top_Å": "H 1.60, C 2.01, H 2.17", "next_site_eV": 1.29, "guest_moves_Å": 1.1, "film's_largest_move_Å": 2.2}, {"top_eV": 2.81, "neighbours_at_the_top_Å": "H 2.04, C 2.05, C 2.21", "next_site_eV": 1.73, "neighbours_there_Å": "H 1.95, C 2.06, H 2.14, C 2.18, H 2.23, C 2.52", "guest_moves_Å": 5.3, "film's_largest_move_Å": 1.8, "lesser_sites_passed": 4}], "film's_bonds_changed_at_the_end": {"broken": {"C–H": 2}, "made": {"C–H": 2, "C–C": 2}}, "lasting_change_in_the_film_eV": -0.84}}}, "doubts": ["Some of these results are doubtful; see the notes after them."], "notes_on_the_results": {"doubts": ["In cell 1 the guest leaves the film damaged, so a lower way probably exists, which may be a collective one.", "At the highest top in cell 2, in r²SCAN, r²SCAN+rVV10, HSE06 and DD-PBE0, much of the spin lies in the film, away from the guest.", "At the highest top in cell 2, the state in r²SCAN, r²SCAN+rVV10, HSE06 and DD-PBE0 has a moment of about 5 μB, but the structure was found with 3."]}, "run_times": ["further relaxations at one charge, in r²SCAN at the searches' cutoff, in our DFT code, 2 runs (151 atoms): 141 to 182 s each on one H100.", "a stretch of the search for hops, in r²SCAN at the searches' cutoff, in our DFT code, 6 runs (151 atoms): 572 to 4,246 s each on one H100.", "searches for saddles and their ends with a learned potential, and not DFT, 4 runs (151 atoms): 257 to 428 s each on one shared H100.", "saddles from proposed paths, in r²SCAN at the searches' cutoff, in our DFT code, 2 runs (151 atoms): 237 to 263 s each on one H100.", "single points in r²SCAN, with the search for lower states, in our DFT code, 8 runs (150 to 151 atoms): 187 to 609 s each on 8 vCPUs (AMD EPYC 9755).", "single points in r²SCAN, then r²SCAN+rVV10, then PBEsol, with the search for lower states, in our DFT code, 6 runs (151 atoms): 154 to 534 s each on 8 vCPUs (AMD EPYC 9755).", "single points in HSE06, then DD-PBE0, with the search for lower states, in our DFT code, 6 runs (151 atoms): 23 to 91 s each on one H100.", "relaxations of the film with the guest taken out, in r²SCAN at the searches' cutoff, in our DFT code, 2 runs (150 atoms): 192 to 304 s each on 4 vCPUs (AMD EPYC 9755)."]}